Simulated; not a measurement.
{"formula": "NiAlSi", "space_group": "Pnma", "property": "optical response and colour of a metal", "method": {"name": "r²SCAN", "program": "dft", "known_error": "In our tests on 21 metals, its reflectance near 633 nm missed the measured one by 4 percentage points in the median, but by 19 to 28 in copper, TiN and AuAl₂, and in an earlier test by 38 in VN."}, "notes": ["The spectrum is that of independent particles, without local fields or spin–orbit coupling. The free electrons' damping isn't calculated, but taken as 0.1 eV. The transitions between bands are smeared by 0.1 eV, and their lifetimes, which would smooth peaks and dips, are left out.", "A reflectance is a flat surface's at normal incidence, and the colour is that of its mirror reflection in daylight. They and ε are means over polarisations. The film is free-standing and has that mean ε, and the sunlight is AM1.5G. The sphere is far smaller than the wavelength, and a value for a range is a mean over photon energy. The dip is the lowest clear local minimum from 390 to 750 nm, and its place is only rough.", "The lowest plasmon is taken as the first energy at which ε₁ rises through zero with an ε₂ under 2, or under 5 if that zero is sharp. The strongest peak of energy loss can lie far higher. Over 8 eV ε₁ often grazes zero, so the plasmon can be many eV wide, and another zero could have counted. Its energy hasn't been tested against measurement."], "values": {"unscreened_plasma_energy_of_free_electrons_eV": 6.51, "least_unscreened_plasma_energy_over_polarisations_eV": 5.75, "polarisation_of_plasmon_and_onset": "along b", "lowest_plasmon_eV": 18.75, "interband_onset_eV": null, "reflectance_percent": {"450 nm": 43, "550 nm": 30, "633 nm": 30, "650 nm": 36}, "permittivity_at_633_nm": {"ε1": 0.11, "ε2": 5.0}, "dip_in_reflectance": {"wavelength_nm": 600, "reflectance_percent": 27}, "interband_ε2": {"0.5 eV": 60, "0.75 eV": 25, "1 eV": 9.8, "1.25 eV": 5.1, "1.5 eV": 3.6, "2 eV": 4.7, "3 eV": 21, "5 eV": 9.6}, "colour_CIELAB": {"L*": 62, "a*": 4, "b*": -16, "C*": 16}, "sunlight_absorbed_by_an_opaque_piece_percent": 36, "daylight_through_a_10_nm_film_percent": 50, "width_of_hyperbolic_range_eV": 0.0, "absorption_of_a_small_sphere_in_water_um2_per_um3": {"400 to 700 nm": 17, "700 to 1350 nm": 7.6}, "mean_interband_ε2_from_800_to_2500_nm": 16}, "structure": {"cell": {"a": 7.802, "b": 3.871, "c": 5.466}, "sites": [["Ni", "4c", 0.1216, 0.25, 0.2337], ["Al", "4c", 0.3743, 0.25, 0.9931], ["Si", "4c", 0.3706, 0.25, 0.4912]], "relaxed_in": "r²SCAN", "starting_structure": "a calculated one from the Alexandria database"}, "ground_state": {"method": "r²SCAN", "program": "dft", "energy_above_hull_meV_per_atom": 29, "magnetic_order": "none"}, "notes_on_the_results": {"notes": ["The free electrons' plasma energy is 6.51 eV (6.6 along a, 7.1 along b and 5.7 along c). The plasmon is given for light polarised along b, where the crystal conducts best. That polarisation's ε₁ first rises through zero at 1.98 eV, but with an ε₂ of 5.5 that is too damped to count as a plasmon. The lowest zero that is sharp, or has little loss, is the plasmon at 18.75 eV. By axis, the lowest plasmons are: none under 8 eV (a zero at 1.95 eV is too damped) along a, none under 8 eV (a zero at 1.98 eV is too damped) along b and 1.94 eV along c.", "Up to 8 eV, the mean ε₂ of the transitions between bands has a local peak of 22 at 3.1 eV. For light polarised along b, the ε₂ of the transitions between bands is already over 1 at 0.3 eV, the lowest energy that is looked at, so no onset is given. A clear window, in which it stays under 1 just above the plasmon, is looked for only where the plasmon lies under 5 eV.", "At 633 nm, by axis, ε is 0.26 + 5.9i along a, −0.35 + 5.4i along b and 0.44 + 3.8i along c. Depending on the polarisation, it reflects 33% along a, 34% along b and 24% along c, a contrast of 9 points by the unrounded values.", "Between 0.5 and 5 eV, a small sphere of it in water absorbs with its most prominent peak at 1.81 eV, where its cross-section for each volume is 44 μm² per μm³ and ε is −3.6 + 3.5i for the polarisation that absorbs most. The sphere's plasmon needs ε₁ near −3.5 and a small ε₂.", "From 3.16 eV to 3.36 eV, ε₁ is negative for one polarisation and positive for another. But to count as hyperbolic it has to be larger in size than ε₂ in both, and no such range is 0.05 eV wide. Within that stretch it comes nearest at 3.25 eV, where ε is 2.0 + 19i along a, −1.8 + 20i along b and −2.6 + 22i along c.", "The remaining notes are on the crystal's structure and ground state.", "The crystal lies 29 meV per atom above another structure of this formula, one from Alexandria in space group F-43m."]}, "run_times": {"this_property": ["r²SCAN single point with independent-particle optics (12 atoms, 360 k-points, 90-point k-mesh for the optics, 124 bands, k·p interpolation between the k-points): 94 s on 4 vCPUs (AMD EPYC)."]}}